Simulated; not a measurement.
{"formula": "NaTlTe2", "space_group": "P-6m2", "property": "orbital make-up of the electronic states", "method": {"name": "r²SCAN+rVV10, with Löwdin's projections of the states", "program": "our DFT code", "known_error": "In our tests on 61 crystals, our DFT code and VASP agreed within 0.05 eV on a centre and 1 point on a share nine times in ten, but another choice of orbitals often changes a share by 10 to 60% of itself, and typically moves a centre by 0.1 eV, or by 0.3 for an early metal's d and 0.7 for a metal's p."}, "notes": ["Our DFT code projects the states on free atoms' orbitals, made orthogonal by Löwdin's method, and our own script averages over energy, so counts and shares are approximate.", "A shell's centre is the mean energy of the middle 80% of its filled states, over all its element's atoms, and its marks are the means around their 10% and 90% points. Its count includes its share of the bonds, so a formally empty shell has one too.", "Energies are from the Fermi level, and states are counted down to −17 eV. A shell may have gaps between its marks, so its centre is a mean and needn't be a level. Weight in a distant band can pull a mark far out, and the centre too.", "Densities of states are of both spins, and are converged to about 5%, except beside narrow peaks and in dips. Those at the Fermi level are averaged over about 0.1 eV, so beside a steep edge they take in its tail.", "The rest of the states lies in shells that aren't named, such as most elements' outer s, or in no orbital, as between the atoms. Most metals' empty p shells aren't projected on, so their neighbours' counts and shares take in part of that weight.", "These states are calculated without spin–orbit coupling, which would split Te 5p and Tl 6p."], "caution": "The crystal's structure or ground state is in some doubt; see the notes after the results.", "values": {"filled_shells": {"Tl 6s": {"electrons_per_atom": 1.9, "centre_eV": -5.19, "lower_mark_eV": -6.4, "upper_mark_eV": -1.5}, "Tl 6p": {"electrons_per_atom": 1.2, "centre_eV": null, "lower_mark_eV": null, "upper_mark_eV": -1.0}, "Te 5s": {"electrons_per_atom": 1.8, "centre_eV": -11.0, "lower_mark_eV": -12.2, "upper_mark_eV": -8.0}, "Te 5p": {"electrons_per_atom": 4.4, "centre_eV": -2.36, "lower_mark_eV": -4.9, "upper_mark_eV": -0.8}}, "states_at_the_fermi_level_per_eV_per_atom": 0.013, "mean_states_per_eV_per_atom_in_ranges_from_the_fermi_level": {"−1.5 to 0 eV": 0.54, "−0.3 to 0 eV": 0.021, "0 to 0.3 eV": 0.13, "0 to 1.5 eV": 0.19}, "shares_at_the_fermi_level_percent": {"Te 5p": 77, "Tl 6s": 13, "Te 5s": 4, "Tl 6p": 3, "the rest": 3}, "states_at_the_fermi_level_per_eV_per_atom_of_its_element": {"Tl 6s": 0.007, "Tl 6p": 0.002, "Te 5s": 0.001, "Te 5p": 0.021}}, "structure": {"cell": {"a": 4.962, "c": 6.57}, "sites": [["Na", "1a", 0, 0, 0], ["Tl", "1d", "1/3", "2/3", 0.5], ["Te", "2i", "2/3", "1/3", 0.2181]], "relaxed_in": "r²SCAN+rVV10", "starting_structure": "a calculated one, made by putting other elements into a structure from the Materials Project or the Crystallography Open Database and relaxing it with the learned potential PET-OMat"}, "ground_state": {"method": "r²SCAN+rVV10", "program": "our DFT code", "energy_above_hull_meV_per_atom": 57, "magnetic_order": "none"}, "notes_on_the_results": {"notes": ["Part of Tl 6p lies far down, among the s bands, which pull its lower mark down to −11.1 eV, and can pull its centre too, which comes out at −3.56 eV, so neither is given as a value.", "Within 1.5 eV of the Fermi level the density of states, per eV and atom and averaged over about 0.1 eV, is highest (1.08) at −0.80 eV. It stays above half of that from −1.48 to −0.53 eV. Unaveraged, it is under 0.002, as in a gap or a very light band, from about −0.13 to +0.13 eV.", "The remaining notes are on the crystal's structure and ground state.", "The ground state's bands, in r²SCAN+rVV10, touch or overlap only slightly, and that functional can close a real gap.", "Spin–orbit coupling takes the ground state's density of states at the Fermi level from 0.01 to 0.04 per eV per atom."]}, "run_times": {"this_property": ["Our DFT code, r²SCAN+rVV10 single point with density of states (4 atoms, 245 k-points, 2,250-point k-mesh for the density of states): 44 s on 4 vCPUs (Intel Xeon)."]}}